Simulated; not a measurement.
{"formula": "SrBi2Ta2O9", "space_group": "Cmc2_1", "property": "a dopant's or impurity's charge states, levels and formation energy", "of": {"defect": "Cd on Ta's site"}, "series": ["Guests on Ta's site in SrBi2Ta2O9 (Cmc2_1)", "Cd on Ta's site in different crystals"], "results": {"r²SCAN": {"method": {"name": "r²SCAN supercell at one k-point, searched from several starting structures in PBEsol, corrected for its size, and set against HSE06's band edges, with the energies of the states that are stable or nearly so from a larger supercell of 252 atoms", "program": "VASP 6.6.1 for the supercells and the alignment of the band edges, and our DFT code for the host's permittivities, gap in HSE06 and competing phases, with our own scripts for the search, the relaxations and the size correction", "known_error": "As it's run here, against 16 measured levels of s and p elements on a site (12 in Si or Ge), this method was 0.09 eV off on average, or 7% of the gap (34% at worst), where guessing mid-gap is 31% off. That passed our mark. It gave no value for 2 more. The tests of the method as it's run here weren't blind: the calculation, and our rules for which values count, were refined after results on those cases had been seen, though nothing was fitted to them. Formation energies were checked only for 8 interstitial 3d metals in Si, and were 0.43 eV (16%) from measured ones on average, and mostly too low.", "formation_energies": "They are VASP's, all lowered by 0.06 eV, which is our DFT code's difference from it on single points at a charge of −3, each with its own elements. That is because VASP's PAW files here are lighter. At a charge of +3 the shifted energy still lies about 0.16 eV above our DFT code's."}, "values": {"host_band_gap_in_HSE06_eV": 3.77, "stable_charges": [1, 0, -3], "further_charges_may_be_stable": true, "transition_levels": [{"charges": "+1/0", "above_valence_band_eV": 0.8, "below_conduction_band_eV": 2.97}, {"charges": "0/-3", "above_valence_band_eV": 1.21, "below_conduction_band_eV": 2.56}], "formation_energy_with_fermi_level_at_valence_band_top_eV": {"+1": 3.16, "0": 3.95, "-1": 5.2, "-3": 7.57}, "formation_energy_with_fermi_level_in_mid_gap_eV": 1.92, "growth_for_these_energies": {"favours_the_defect": "most", "chemical_potentials_from_elements_at_0_K_eV": {"Cd": -1.42, "Ta": -8.89}, "in_equilibrium_with": ["O₂ gas at 1000 K and 1 bar", "solid Bi₂CdO₄ from the Materials Project", "solid Sr₂Ta₂O₇ from the Materials Project"]}, "unpaired_electrons": {"+1": 0, "0": 1, "-3": 0}, "capture_of_a_carrier": {"charge_before": 0, "captures": "electron", "zero_phonon_line_eV": 2.52, "relaxation_energy_eV": 1.48, "mean_phonon_energy_meV": 77, "huang_rhys_factor": null, "classical_barrier_to_nonradiative_capture_eV": 0.18, "emission_peak_if_radiative_eV": 1.04, "emission_width_at_300_K_eV": 0.83}}, "bader_charges": {"method": "Bader's partition of r²SCAN's density in our DFT code, on VASP's structures and spins, in units of e. They are usually much smaller than formal charges.", "by_the_cell's_charge": {"+3": {"guest": 1.38, "atom_that_it_replaces": 3.02, "nearest_neighbours": [{"element": "O", "count": 6, "mean_charge": -1.02, "in_the_perfect_crystal": -1.32}]}, "+1": {"guest": 1.35, "atom_that_it_replaces": 3.02, "nearest_neighbours": [{"element": "O", "count": 5, "mean_charge": -1.16, "in_the_perfect_crystal": -1.34}]}, "0": {"guest": 1.39, "atom_that_it_replaces": 3.02, "nearest_neighbours": [{"element": "O", "count": 6, "mean_charge": -1.13, "in_the_perfect_crystal": -1.32}]}, "−3": {"guest": 1.35, "atom_that_it_replaces": 3.02, "nearest_neighbours": [{"element": "O", "count": 6, "mean_charge": -1.28, "in_the_perfect_crystal": -1.32}]}}}, "second_code": {"method": "Our DFT code repeated the stable states in r²SCAN as single points on VASP's structures and spins, with its own PAW files and its own energies of the elements. It then searched each for a lower electronic state, with the spin free and the atoms held. The structures, the band edges, any change in a larger supercell and any hydrogen-like estimate are taken from the first calculation, so those aren't checked.", "levels_above_valence_band": {"(+1/0)": {"VASP_eV": 0.8, "dft_eV": 0.78, "difference_as_percent_of_the_gap": -0.5}, "(0/−3)": {"VASP_eV": 1.21, "dft_eV": 1.24, "difference_as_percent_of_the_gap": 1.0}}, "formation_energy_from_the_elements_in_mid_gap": {"VASP_eV": 9.44, "dft_eV": 9.39, "difference_as_percent": -0.6}, "search_by_charge": {"+3": "It found no state more than 0.05 eV lower.", "+1": "It found no state more than 0.05 eV lower.", "0": "It found no state more than 0.05 eV lower.", "−3": "It found no state more than 0.05 eV lower."}}}, "HSE06": {"method": {"name": "HSE06 supercell at one k-point, with the atoms relaxed from where r²SCAN left them after a search in PBEsol, and also from where the other hybrid did, and from its own state with a further hole, and corrected for its size, with r²SCAN's changes of energy in a larger supercell of 252 atoms", "program": "Our DFT code, after the semilocal runs in VASP 6.6.1, with our own scripts for the search, the relaxations and the size correction", "known_error": "As it's run here, against 18 measured levels of s and p elements on a site (13 in Si or Ge), this method was 0.08 eV off on average, or 9% of the gap (36% at worst), and mostly too high, where guessing mid-gap is 32% off. That passed our mark. The tests of the method as it's run here weren't blind: the calculation, and our rules for which values count, were refined after results on those cases had been seen, though nothing was fitted to them."}, "values": {"host_band_gap_eV": 3.76, "stable_charges": null, "transition_levels": [{"charges": "+3/+2", "above_valence_band_eV": null, "below_conduction_band_eV": null}, {"charges": "+2/+1", "above_valence_band_eV": 0.47, "below_conduction_band_eV": 3.29}, {"charges": "+1/0", "above_valence_band_eV": 0.53, "below_conduction_band_eV": 3.23}, {"charges": "0/-3", "above_valence_band_eV": 1.3, "below_conduction_band_eV": 2.46}]}}, "DD-RSH-CAM": {"method": {"name": "DD-RSH-CAM supercell at one k-point, with the atoms relaxed from where r²SCAN left them after a search in PBEsol, and corrected for its size, with r²SCAN's changes of energy in a larger supercell of 252 atoms", "program": "Our DFT code, after the semilocal runs in VASP 6.6.1, with our own scripts for the search, the relaxations and the size correction", "known_error": "As it's run here, against 16 measured levels of s and p elements on a site (13 in Si or Ge), this method was 0.10 eV off on average, or 10% of the gap (42% at worst), and mostly too high, where guessing mid-gap is 31% off. That passed our mark. It gave no value for 2 more. The tests of the method as it's run here weren't blind: the calculation, and our rules for which values count, were refined after results on those cases had been seen, though nothing was fitted to them."}, "values": {"stable_charges": null, "transition_levels": null}}}, "agreement": "This defect has no settled list of stable charges in HSE06 or DD-RSH-CAM, so the functionals aren't compared on those, or on whether it has donor or acceptor levels. Of the levels that can be compared, (+1/0) differs most: r²SCAN and HSE06 put it 21% and 14% of the way up their gaps, and differ by 7% of the gap. Levels that aren't settled in HSE06 and DD-RSH-CAM are left out of this comparison, and may differ more. These results aren't independent: the hybrids start from r²SCAN's structures and spins, from each other's, or from their own with a further hole, and try no other charge, and r²SCAN takes HSE06's band edges.", "formation_energy_from_the_elements_in_mid_gap": {"about": "The guest comes from its element at 0 K, and any atom that it replaces returns to its own, so no compound limits their chemical potentials. The Fermi level is in the middle of HSE06's gap, and each method has its own lowest charge there. The elements have r²SCAN's structures and magnetic orders in each method, but for weak moments and moves worth under 0.05 eV, and any change that r²SCAN found in a larger supercell is added in each, unless the notes on HSE06 say otherwise. Unless it's noted otherwise, the r²SCAN and rev-vdW-DF2 values are VASP's, shifted by our DFT code's difference from it on single points in r²SCAN. The HSE06 value comes from the same code and supercells as its levels, with no dispersion forces. The rev-vdW-DF2 value comes from single points in VASP on r²SCAN's structures and spins, at each charge within 0.5 eV of the lowest in r²SCAN. HSE06's and rev-vdW-DF2's formation energies haven't been checked against measurements. HSE06's value rests on elemental Ta, and a hybrid is poorly suited to a metal with partly filled d bands.", "r²SCAN": {"program": "VASP, shifted towards our DFT code", "charge": -3, "energy_eV": 9.39}, "HSE06": {"program": "our DFT code", "charge": -3, "energy_eV": 9.48, "by_charge_with_fermi_level_at_valence_band_top_eV": {"+2": 10.21, "+1": 10.69, "0": 11.21, "−3": 15.12}}, "rev-vdW-DF2": {"program": "VASP, shifted towards our DFT code", "charge": -3, "energy_eV": 9.11}, "agreement": {"on_the_sign": "they agree", "spread_eV": 0.37, "spread_as_percent_of_the_mean_size": 4}}, "explaining_quantities": {"about": "These are for the first supercell, and the charges that came out stable, except those whose energy is only an estimate. Each functional relaxes from the last one's structure, and stops once it's predicted to gain under 8 meV more (16 in r²SCAN, after its first step), so distances may be a few hundredths of an Å off its own minimum, or still the last one's. One k-point can split bonds that should be equal, by as much as 6% for a soft centre in a narrow gap, and so a splitting of that size doesn't show a real distortion. A guest's move off its site may be false too. Orbitals are Kohn–Sham ones at the supercell's one k-point, which misses the band edges, and count from that functional's own valence-band top with no correction for the cell's charge, so they aren't transition levels. The nearest atoms needn't all be bonded.", "host_band_edges_on_r²SCAN's_structure_with_the_mean_potentials_aligned": {"r²SCAN": {"valence_band_top_eV": 0.0, "conduction_band_bottom_eV": 2.92}, "HSE06": {"valence_band_top_eV": -0.57, "conduction_band_bottom_eV": 3.2}}, "host_static_permittivity_in_r²SCAN_principal_values": [65.8, 75.7, 85.4], "r²SCAN": {"moments_and_shares": "within VASP's atomic spheres", "nearest_atoms_of_the_replaced_atom_Å": {"O": [1.89, 1.95, 1.96, 2.01, 2.03, 2.12]}, "by_charge": {"+3": {"is_settled": false, "nearest_atoms_Å": {"O": [2.1, 2.18, 2.2, 2.31, 2.32, 2.34]}, "guest_off_its_site_Å": 0.14, "largest_move_of_a_host_atom_Å": 1.81, "the_cell's_moment_μB": 0, "highest_filled_orbital": {"eV": 0.04, "percent_on_the_guest": 4}, "lowest_empty_orbital": {"eV": 1.15, "percent_on_the_guest": 1}}, "+1": {"nearest_atoms_Å": {"O": [2.11, 2.13, 2.15, 2.26, 2.34, 2.6]}, "guest_off_its_site_Å": 0.06, "largest_move_of_a_host_atom_Å": 2.16, "the_cell's_moment_μB": 0, "highest_filled_orbital": {"eV": 0.05, "percent_on_the_guest": 6}, "lowest_empty_orbital": {"eV": 1.23, "percent_on_the_guest": 0}}, "0": {"nearest_atoms_Å": {"O": [2.14, 2.16, 2.17, 2.18, 2.33, 2.41]}, "guest_off_its_site_Å": 0.08, "largest_move_of_a_host_atom_Å": 1.2, "the_cell's_moment_μB": 1, "moment_on_the_guest_μB": 0.02, "highest_filled_orbital": {"eV": 0.06, "percent_on_the_guest": 10}, "lowest_empty_orbital": {"eV": 1.22, "percent_on_the_guest": 4}}, "-3": {"nearest_atoms_Å": {"O": [2.16, 2.16, 2.18, 2.22, 2.24, 2.48]}, "guest_off_its_site_Å": 0.16, "largest_move_of_a_host_atom_Å": 0.43, "the_cell's_moment_μB": 0, "highest_filled_orbital": {"eV": 0.2, "percent_on_the_guest": 10}, "lowest_empty_orbital": {"eV": 3.3, "percent_on_the_guest": 0}}}}, "HSE06": {"moments_and_shares": "Hirshfeld's and Voronoi's, in our DFT code", "nearest_atoms_of_the_replaced_atom_Å": {"O": [1.88, 1.94, 1.95, 2.01, 2.04, 2.09]}, "by_charge": {"+3": {"is_settled": false, "nearest_atoms_Å": {"O": [2.1, 2.17, 2.21, 2.3, 2.34, 2.34]}, "guest_off_its_site_Å": 0.15, "largest_move_of_a_host_atom_Å": 1.86, "the_cell's_moment_μB": 0, "highest_filled_orbital": {"eV": 0.03, "percent_on_the_guest": 0}, "lowest_empty_orbital": {"eV": 2.21, "percent_on_the_guest": 1}}, "+2": {"is_settled": false, "nearest_atoms_Å": {"O": [2.1, 2.14, 2.21, 2.25, 2.26, 2.65]}, "guest_off_its_site_Å": 0.06, "largest_move_of_a_host_atom_Å": 2.16, "the_cell's_moment_μB": 1, "moment_on_the_guest_μB": 0.03, "highest_filled_orbital": {"eV": -0.07, "percent_on_the_guest": 0}, "lowest_empty_orbital": {"eV": 1.96, "percent_on_the_guest": 4}}, "+1": {"is_settled": false, "nearest_atoms_Å": {"O": [2.1, 2.14, 2.14, 2.27, 2.32, 2.63]}, "guest_off_its_site_Å": 0.04, "largest_move_of_a_host_atom_Å": 2.2, "the_cell's_moment_μB": 0, "highest_filled_orbital": {"eV": -0.05, "percent_on_the_guest": 0}, "lowest_empty_orbital": {"eV": 2.51, "percent_on_the_guest": 0}}, "0": {"is_settled": false, "nearest_atoms_Å": {"O": [2.14, 2.16, 2.16, 2.19, 2.34, 2.4]}, "guest_off_its_site_Å": 0.08, "largest_move_of_a_host_atom_Å": 1.19, "the_cell's_moment_μB": 1, "moment_on_the_guest_μB": 0.02, "highest_filled_orbital": {"eV": -0.02, "percent_on_the_guest": 1}, "lowest_empty_orbital": {"eV": 2.78, "percent_on_the_guest": 3}}, "-3": {"is_settled": false, "nearest_atoms_Å": {"O": [2.14, 2.16, 2.18, 2.22, 2.25, 2.44]}, "guest_off_its_site_Å": 0.15, "largest_move_of_a_host_atom_Å": 0.43, "the_cell's_moment_μB": 0, "highest_filled_orbital": {"eV": 0.08, "percent_on_the_guest": 1}, "lowest_empty_orbital": {"eV": 4.18, "percent_on_the_guest": 0}}}}}, "structure": {"host": {"relaxed_in": "r²SCAN", "relaxed_by": "our DFT code", "cell": {"a": 25.143, "b": 5.553, "c": 5.558}, "sites": [["Sr", "4a", 0, 0.2478, 0], ["Bi", "8b", 0.1999, 0.2819, 0.0875], ["Ta", "8b", 0.0833, 0.2521, 0.4973], ["O", "4a", 0, 0.2068, 0.4833], ["O", "8b", 0.0675, 0.4914, 0.7453], ["O", "8b", 0.0836, 0.0127, 0.2263], ["O", "8b", 0.1567, 0.317, 0.4776], ["O", "8b", 0.2503, 0.0204, 0.2961]], "starting_structure": "a measured one from the Crystallography Open Database"}, "defect_in_r²SCAN": {"supercell_vectors_Å": [[0.0, 0.0, -11.117], [0.0, 11.105, -5.558], [12.571, -2.776, 0.0]], "the_16_nearest_atoms_from_the_guest_by_charge_Å": {"+3, not settled": [["O", -0.63, 1.3, 1.52], ["O", -0.57, 1.4, -1.56], ["O", 1.99, 0.9, -0.26], ["O", -2.25, -0.5, -0.14], ["O", 0.97, -2.09, -0.21], ["O", 0.67, -1.61, -1.56], ["Sr", -2.15, 2.62, -0.02], ["Sr", -2.15, -0.09, -2.82], ["Sr", -2.18, -0.04, 2.82], ["Bi", 2.87, 0.14, -2.26], ["Sr", -2.22, -2.94, -0.08], ["Ta", -0.02, 2.63, 2.7], ["O", 1.86, 2.43, 2.28], ["Ta", -0.04, 2.62, -2.86], ["O", 1.69, -2.85, 2.19], ["O", -1.97, -2.48, 2.46]], "+1": [["O", 0.2, -1.74, -1.17], ["O", -0.42, 1.42, -1.52], ["O", -0.48, 1.53, 1.43], ["O", 0.35, -1.13, 1.92], ["O", -2.31, -0.35, -0.02], ["O", 1.72, -0.74, 1.8], ["Sr", -2.11, 2.7, 0.01], ["Sr", -2.11, 0.04, -2.72], ["Sr", -2.14, 0.01, 2.78], ["Sr", -2.13, -2.82, 0.0], ["Bi", 2.99, 0.12, -2.43], ["Ta", 0.0, -2.8, -2.69], ["Ta", 0.05, 2.77, -2.74], ["Ta", -0.03, 2.67, 2.85], ["Bi", 2.99, 2.72, 0.47], ["O", 1.84, 2.2, 2.95]], "0": [["O", 0.06, -1.77, 1.2], ["O", -0.52, 1.41, 1.55], ["O", 0.0, -1.26, -1.77], ["O", -0.51, 1.59, -1.4], ["O", 2.3, 0.41, -0.04], ["O", -2.39, -0.34, -0.04], ["O", 2.99, 1.13, -0.95], ["Sr", -2.13, 0.02, -2.65], ["Sr", -2.15, 2.72, 0.07], ["Sr", -2.12, -2.79, 0.05], ["Sr", -2.14, 0.03, 2.81], ["Ta", -0.06, 2.76, -2.78], ["Bi", 2.74, -0.33, -2.79], ["Ta", -0.03, -2.8, 2.75], ["Ta", -0.09, 2.77, 2.79], ["Ta", -0.07, -2.79, -2.8]], "-3": [["O", 2.12, 0.4, -0.06], ["O", -0.14, -1.81, 1.17], ["O", -0.73, 1.39, 1.51], ["O", -0.07, -1.31, -1.79], ["O", -0.65, 1.57, -1.46], ["O", -2.45, -0.36, -0.13], ["Sr", -2.18, -0.03, -2.67], ["Bi", 2.74, 0.16, -2.17], ["Sr", -2.25, 2.7, 0.05], ["Sr", -2.2, -2.8, 0.03], ["Sr", -2.23, -0.05, 2.77], ["Bi", 2.79, 2.46, 0.43], ["Ta", -0.15, 2.71, 2.73], ["Ta", -0.13, 2.74, -2.81], ["Ta", -0.13, -2.83, 2.72], ["O", 1.7, 2.36, 2.65]]}}}, "notes": {"on all the methods": ["Charges from +3 to −3 were calculated, in a supercell of 112 atoms whose images lie 11.1 Å apart. There, at one mean-value k-point, away from Γ, VASP relaxed 190 defect structures with PBEsol, and then, with r²SCAN, the best at each charge that the defect held. A relaxation stops, often at its first step in the second functional, once it is predicted to gain under 4 meV more in the first or 8 meV in the second (16 after its first step), and that gain is counted. One that runs out of steps may have up to 50 meV left. The size correction (after Kumagai and Oba) uses a static permittivity of 66 to 85 by axis. Of the structures in PBEsol, 76 began from random distortions, at charges of +3, +2, +1, 0, −1, −2 and −3, and 18 of these came to no usable end. Where PBEsol left other forms near the best there, the lowest few were relaxed in r²SCAN too. Next, seven in PBEsol began from the best structure of a nearby charge. Last, at +1, 16 in PBEsol began with two of the host's O atoms joined. That stage, with its finds carried to nearby charges, lowered the first supercell's own state by 0.29 eV at 0 and 0.22 eV at −1.", "Every value leaves out spin–orbit coupling, which in r²SCAN narrows the host's gap by 0.02 eV (1%).", "The host was relaxed with its symmetry kept. On a coarser k-mesh that both codes took, VASP's gap with the supercell's PAW files differs from our DFT code's in HSE06 by −0.061 eV (−1.6%), and in DD-RSH-CAM by −0.062 eV (−1.4%). The conduction-band bottom is set by our DFT code's gap, so depths below it from VASP's cells would change by as much against VASP's own.", "DD-RSH-CAM's share of exact exchange comes from the electronic permittivity in r²SCAN, and wasn't made self-consistent. Fitted to the screening in the random-phase approximation on r²SCAN's bands, its inverse range is 1.40 Å⁻¹.", "The search can still miss a lower structure. In 91 settled defects of a random sample, twelve further random starting structures at each charge that they held lowered the least energy at some Fermi level by over 0.1 eV in 11, in r²SCAN's first supercell. The median of those falls was 0.4 eV (17% of the gap), and the largest 1.9 eV. Counting unstable charges too, 27 of 424 states fell by over 0.1 eV. This record's values include no such further random structures.", "At a charge of 0 and −1, the stage with random starts replaced the search's earlier state, for a gain of under 0.5 eV. That earlier state didn't go on to any larger supercell or hybrid, where it could be the lower. ", "To scale any error here, 0.1 eV is 2.7% of this crystal's gap in HSE06. The tests and other runs of ours that the methods' notes cite mostly used earlier builds of the programs."], "on r²SCAN": ["Aligned by the mean electrostatic potential, HSE06's valence-band top lies 0.57 eV below r²SCAN's, and its conduction-band bottom 0.28 eV above r²SCAN's, whose gap is 2.92 eV with the supercell's settings. Unless it is said below, a deep level stays put while those edges move, so its depth changes by that edge's shift.", "With r²SCAN, VASP also relaxed the states that are stable or nearly so in a larger supercell, of 252 atoms whose images lie 15.1 Å apart, and corrected them likewise. That changed their energies by +0.02 eV at +3, +0.14 eV at +2, +0.08 eV at +1, −0.02 eV at 0, −0.04 eV at −1, −0.02 eV at −2, −0.03 eV at −2 with the hole trapped and +0.06 eV at −3. The results include those changes, while the structures and the relaxation that follows a capture are the first cell's. Any other charge takes the change of the nearest one that was repeated without a trapped carrier. Counting from the valence-band top, the first cell alone gave (+3/+1) at 0.47 eV; (+1/0) at 0.89 eV; (0/−3) at 1.18 eV. Not all of that is settled.", "The level (0/−3) takes more than one electron at once (negative U), and there the charge −1 lies 0.04 eV higher and −2 lies 0.14 eV higher with its hole self-trapped (and its self-interaction taken out).", "At a charge of −3, it has 6 O at 2.16 to 2.48 Å, where Ta had 6 O at 1.88 to 2.11 Å. At a charge of 0, with one unpaired electron and 85% of the atoms' spin on two O, it has 6 O at 2.14 to 2.41 Å, where Ta had 6 O at 1.88 to 2.11 Å, and one O atom has moved 1.2 Å towards the defect's site, and two O have formed a bond of 1.35 Å. At a charge of +1, it has 5 O at 2.11 to 2.34 Å, where Ta had 6 O at 1.88 to 2.11 Å (of which 1 O is now 2.60 Å away), and one O atom has moved 2.2 Å off its site, and two O have formed a bond of 1.43 Å. At a charge of +3, it has 6 O at 2.10 to 2.34 Å, where Ta had 6 O at 1.88 to 2.11 Å, and one O atom has moved 1.8 Å off its site, and two O have formed a bond of 1.46 Å.", "At a charge of −1 it or the atoms near it can rearrange, but the best such structure that was found misses being stable by 0.04 eV where it comes nearest: it has 6 O at 2.16 to 2.62 Å, where Ta had 6 O at 1.88 to 2.11 Å, and lies 0.3 Å off the site, and 2 O atoms have moved 0.7 to 0.8 Å off their sites, and two O have formed a bond of 1.54 Å.", "At a charge of 0 the defect can capture an electron from the conduction-band bottom, which frees 2.52 eV. The atoms then move, by 6.3 amu^½ Å in mass-weighted distance, and give 1.48 eV to phonons, so the emission peaks at 1.04 eV. Of that relaxation, 0.29 eV is the correction for the cell's size, mostly for the ions' polarisation beyond it. The motion and its forces are only those within the cell. By the forces that set off that motion, the phonons' mean energy is 77 meV. That makes the band 0.79 eV wide at half its height in the cold, and 0.83 eV at 300 K. The two states' parabolas cross 0.18 eV up, which is the classical barrier to capture without light. Any error in HSE06's gap passes into these energies. This capture is at the level (0/−1), 1.24 eV above the valence-band top and 2.52 eV below the conduction-band bottom. That isn't among the levels above, since the state at a charge of −1 misses being stable by 0.04 eV where it comes nearest. In that state, it has 6 O at 2.16 to 2.62 Å, where Ta had 6 O at 1.88 to 2.11 Å, and lies 0.3 Å off the site, and 2 O atoms have moved 0.7 to 0.8 Å off their sites, and two O have formed a bond of 1.54 Å. Stiff modes rule the phonons' mean energy, and far softer ones the atoms' motion, so that Huang–Rhys factor can't be trusted. In our tests of an earlier version of this method in GaN, emission peaks were 0.15 to 0.9 eV too low, or 4 to 26% of its gap.", "At a charge of +1 and −1 at least one starting structure didn't settle, or moved atoms too far out for this cell, and is left out.", "At a charge of +3, but for the move of the valence-band top to HSE06's, holes are bound hardly more deeply than in the perfect crystal, if at all, and may lie on the host. So that charge isn't counted. Whether a charge more positive than +1 is stable isn't known, since that turns on an energy that this method can't give.", "These numbers aren't settled, and are only for information. With the Fermi level at the valence-band top, the formation energy came out at 2.16 eV at a charge of +3 and 3.12 eV at +2. Counted from the valence-band top, the runs put the level (+3/+1) at 0.50 eV.", "With the Fermi level at the valence-band top, the formation energy is 6.50 eV at a charge of −2. By these runs that charge is never stable.", "O₂ is taken as no richer than at 1000 K and 1 bar, and all else is at 0 K. With the Fermi level less than 1.24 eV below the conduction-band bottom its energy is below zero, so it would form until it had pushed the Fermi level back.", "In such a compound of Bi and Ta, HSE06's gap may be too wide as well as too narrow, and the levels' depths err with it. The edges' error also passes into the formation energies of charged states, and of those with a shallow or localised carrier.", "The chemical potentials rest on energies at 0 K in r²SCAN, by our DFT code, of the elements, the host and any competing phases, each relaxed within its symmetry and searched for lower magnetic states in small cells. Those phases were picked from lists of known and predicted crystals by earlier calculations and learned potentials' estimates, so one may have been missed. Unmeasured cells that seem to be only the host with a little of the guest weren't counted.", "The formation energy depends only on the difference between the two chemical potentials, and other pairs may give the same.", "Between the charges +3 and +1 this Cd's Bader charge changes by only 0.03 e, so the carriers that make that difference probably lie mostly on the host's atoms.", "Between the charges +1 and 0 this Cd's Bader charge changes by only 0.04 e, so the carriers that make that difference probably lie mostly on the host's atoms.", "Between the charges 0 and −3 this Cd's Bader charge changes by only 0.04 e, so the carriers that make that difference probably lie mostly on the host's atoms.", "This Cd has no valence electron left to give once the defect's charge is −3, so at +1 and +3 the further holes are on the host's atoms.", "Only the nearest neighbours are listed, so longer bonds may be left out."], "on HSE06": ["Our DFT code then relaxed the perfect cell and ten of the defect's structures in HSE06, on the same lattice. The perfect cell's atoms moved by up to 0.07 Å, which gained 0.29 eV, and the defect's structures were given the same moves beforehand. The valence-band top and the gap of 3.76 eV are HSE06's by our DFT code for the crystal's own cell, whose atoms were relaxed likewise, but on a k-mesh and with its symmetry kept. That narrowed the gap by 0.01 eV.", "The study in r²SCAN has these doubts. At a charge of +3, but for the move of the valence-band top to HSE06's, holes are bound hardly more deeply than in the perfect crystal, if at all, and may lie on the host. So that charge isn't counted. Whether a charge more positive than +1 is stable isn't known, since that turns on an energy that this method can't give. But for a further hole, the hybrid started only from its structures and what those became in the other hybrid, so a level beside a charge of +3 isn't settled here either.", "At each structure's end our DFT code searched for a lower electronic state, with the net spin free. The atoms were held in that search, so it can miss a state that is lower only once they have moved. For the states that count it found none more than 0.03 eV lower.", "At a charge of +3 the defect was also relaxed from the structure and spin that it first had in DD-RSH-CAM, which gave no clearly lower state that it holds tightly. At a charge of +1 the defect was also relaxed from this hybrid's state at a charge of 0, with a further hole put on another O nearby, which gave no clearly lower state with that hole trapped.", "With r²SCAN, VASP also relaxed the states that are stable or nearly so in a larger supercell, of 252 atoms whose images lie 15.1 Å apart, and corrected them likewise. That changed their energies by +0.02 eV at +3, +0.14 eV at +2, +0.08 eV at +1, −0.02 eV at 0, −0.04 eV at −1, −0.03 eV at −2 and +0.06 eV at −3. HSE06 wasn't run in that cell, and its energies at those charges are given the same changes. Any other charge takes the change of the nearest one that was repeated without a trapped carrier. Where its own hole is spread and not trapped, that state takes the change of the one without it.", "As the Fermi level rises through the gap, the defect's charge seems to go from +3 to +2, then +1, then 0, then −3. (+3/+2) isn't settled, and came out 0.37 eV above the valence-band top and 3.39 eV below the conduction-band bottom. (+2/+1) lies 0.47 eV above the valence-band top and 3.29 eV below the conduction-band bottom. (+1/0) lies 0.53 eV above the valence-band top and 3.23 eV below the conduction-band bottom. (0/−3) lies 1.30 eV above the valence-band top and 2.46 eV below the conduction-band bottom. It takes more than one electron at once (negative U), and there the charge −1 lies 0.13 eV higher and −2 lies 0.51 eV higher.", "Counting from the valence-band top, the study from r²SCAN's energies, in HSE06's gap of 3.77 eV on r²SCAN's structure, has (+3/+1) at 0.50 eV; (+1/0) at 0.79 eV; (0/−3) at 1.20 eV. Not all of that study's levels are settled.", "At a charge of −3, it has 6 O at 2.14 to 2.44 Å, where Ta had 6 O at 1.87 to 2.09 Å. At a charge of 0, with one unpaired electron and 92% of the atoms' spin on two O, it has 6 O at 2.14 to 2.40 Å, where Ta had 6 O at 1.87 to 2.09 Å, and one O atom has moved 1.2 Å towards the defect's site, and two O have formed a bond of 1.30 Å. At a charge of +1, it has 5 O at 2.10 to 2.32 Å, where Ta had 6 O at 1.87 to 2.09 Å (of which 1 O is now 2.63 Å away), and one O atom has moved 2.2 Å off its site, and two O have formed a bond of 1.41 Å. At a charge of +2, with one unpaired electron and 86% of the atoms' spin on two O, it has 5 O at 2.10 to 2.26 Å, where Ta had 6 O at 1.87 to 2.09 Å (of which 1 O is now 2.65 Å away), and one O atom has moved 2.2 Å off its site, and two O have formed a bond of 1.41 Å. At a charge of +3, it has 6 O at 2.10 to 2.34 Å, where Ta had 6 O at 1.87 to 2.09 Å, and one O atom has moved 1.9 Å off its site, and two O have formed a bond of 1.43 Å.", "The defect's own relaxation in HSE06 gained 0.23 eV at +3, 0.49 eV at +2, 0.21 eV at +1, 0.19 eV at 0, 0.14 eV at −1, 0.11 eV at −2 and 0.04 eV at −3.", "The following capture's numbers are only for information, and aren't settled, since one of its two states isn't counted as stable. At a charge of 0 the defect can capture an electron from the conduction-band bottom, which frees 2.32 eV. The atoms then move, by 6.6 amu^½ Å in mass-weighted distance, and give 1.66 eV to phonons, so the emission peaks at 0.67 eV. Of that relaxation, 0.30 eV is the correction for the cell's size, mostly for the ions' polarisation beyond it. The motion and its forces are only those within the cell. By the forces that set off that motion, the phonons' mean energy is 88 meV, and so the Huang–Rhys factor is 19. That makes the band 0.90 eV wide at half its height in the cold, and 0.93 eV at 300 K. The two states' parabolas cross 0.07 eV up, which is the classical barrier to capture without light. Any error in HSE06's gap passes into these energies. This capture is at the level (0/−1), 1.43 eV above the valence-band top and 2.32 eV below the conduction-band bottom. That isn't among the levels above, since the state at a charge of −1 misses being stable by 0.13 eV where it comes nearest. In that state, it has 6 O at 2.16 to 2.59 Å, where Ta had 6 O at 1.87 to 2.09 Å, and lies 0.3 Å off the site, and 2 O atoms have moved 0.7 to 0.8 Å off their sites, and two O have formed a bond of 1.48 Å.", "At a charge of +1 and −1 at least one starting structure didn't settle, or moved atoms too far out for this cell, and is left out.", "The charge +1 is stable by only 0.03 eV, which is within this method's error, so it may not be stable at all. In the study in r²SCAN, the last hole at a charge of +2 is bound hardly more deeply, if at all, than one that traps itself in the perfect crystal, which gains 0.61 eV with its self-interaction avoided. So it may belong or pass to the host, and that charge may not be stable. In such a compound of Bi and Ta, HSE06's gap may be too wide as well as too narrow, and the levels' depths err with it.", "The search can miss holes that are trapped on separate anions, and the hybrid was given a further start for them only where its notes say so, on one choice of atoms. So a state with several holes may lie lower than any here, by some tenths of an eV or more, which would move or add levels on the valence band's side.", "This Cd has no valence electron left to give once the defect's charge is −3, so at +1 and +3 the further holes are on the host's atoms.", "Only the nearest neighbours are listed, so longer bonds may be left out."], "on DD-RSH-CAM": ["Our DFT code then relaxed the perfect cell and eight of the defect's structures in DD-RSH-CAM, on the same lattice. The perfect cell's atoms moved by up to 0.13 Å, which gained 1.06 eV, and the defect's structures were given the same moves beforehand. The valence-band top and the gap of 4.43 eV are DD-RSH-CAM's by our DFT code for the crystal's own cell, whose atoms were relaxed likewise, but on a k-mesh and with its symmetry kept. That narrowed the gap by 0.03 eV. DD-RSH-CAM's share of exact exchange falls from 100% at short range to 19% at long range, which is the inverse of the crystal's electronic permittivity, and is half way between at 0.3 Å. Where a band edge is made of d levels whose shell isn't full, DD-RSH-CAM's gap can be far too wide: by 1 to 3 eV in the monoxides from MnO to NiO (Liu et al., 2020, J. Phys.: Condens. Matter 32, 015502). In our tests it is 0.7 eV too wide in TiO₂, whose shell is empty, and in LiCoO₂, whose cobalt has no moment, it is 6.5 eV where HSE06 gives 4.2.", "At each structure's end our DFT code searched for a lower electronic state, with the net spin free. The atoms were held in that search, so it can miss a state that is lower only once they have moved. For the states that count it found none more than 0.03 eV lower.", "With r²SCAN, VASP also relaxed the states that are stable or nearly so in a larger supercell, of 252 atoms whose images lie 15.1 Å apart, and corrected them likewise. That changed their energies by +0.02 eV at +3, +0.14 eV at +2, +0.08 eV at +1, −0.02 eV at 0, −0.04 eV at −1, −0.03 eV at −2 and +0.06 eV at −3. DD-RSH-CAM wasn't run in that cell, and its energies at those charges are given the same changes. Any other charge takes the change of the nearest one that was repeated without a trapped carrier. Where its own hole is spread and not trapped, that state takes the change of the one without it.", "Its levels in DD-RSH-CAM aren't settled, since not every run finished soundly.", "Counting from the valence-band top, the study from r²SCAN's energies, in HSE06's gap of 3.8 eV, has (+3/+1) at 0.50 eV; (+1/0) at 0.79 eV; (0/−3) at 1.20 eV. That puts (+3/+1) 3.27 eV, (+1/0) 2.97 eV and (0/−3) 2.56 eV below HSE06's conduction-band bottom. Not all of that study's levels are settled.", "These further numbers aren't settled. By DD-RSH-CAM's own states, at +3, +1, 0, −1, −2 and −3, (+3/0) lies 0.79 eV above the valence-band top, the metastable (−2/−3) lies 1.40 eV above the valence-band top and (0/−3) lies 1.80 eV above the valence-band top."]}, "run_times": ["HSE06 single point, with a search for lower states, in our DFT code, 2 runs (112 atoms): 463 to 852 s each on 8 vCPUs (AMD EPYC).", "HSE06 relaxation, with a search for lower states, in our DFT code, 11 runs (112 atoms): 1,200 to 18,996 s each on 8 vCPUs (AMD EPYC, Intel Xeon).", "HSE06 band edges of the host in our DFT code (28 atoms): 61 s on 16 vCPUs (AMD EPYC).", "HSE06 relaxation of the host's own cell in our DFT code (28 atoms): 318 s on 8 vCPUs (AMD EPYC).", "HSE06 band edges of the host in our DFT code (28 atoms): 111 s on 8 vCPUs (AMD EPYC).", "DD-RSH-CAM single point, with a search for lower states, in our DFT code (112 atoms): 1,713 s on 8 vCPUs (AMD EPYC).", "DD-RSH-CAM relaxation, with a search for lower states, in our DFT code, 8 runs (112 atoms): 2,359 to 20,808 s each on 8 vCPUs (AMD EPYC, Intel Xeon).", "DD-RSH-CAM band edges of the host in our DFT code (28 atoms): 129 s on 16 vCPUs (AMD EPYC).", "DD-RSH-CAM relaxation of the host's own cell in our DFT code (28 atoms): 524 s on 8 vCPUs (AMD EPYC).", "DD-RSH-CAM band edges of the host in our DFT code (28 atoms): 783 s on 8 vCPUs (Intel Xeon).", "DD-RSH-CAM relaxation, with a search for lower states, in our DFT code, which ended unfinished, 2 runs: 21,603 to 21,604 s each on 8 vCPUs (Intel Xeon).", "HSE06 single point of a reference in our DFT code, 2 runs (1 to 2 atoms): 27 to 36 s each on 8 vCPUs (AMD EPYC).", "r²SCAN single point, with a search for lower states, in our DFT code, 5 runs (112 atoms): 126 to 313 s each on 8 vCPUs (AMD EPYC).", "r²SCAN single point of a reference in our DFT code, 2 runs (1 to 2 atoms): 3 to 4 s each on 8 vCPUs (AMD EPYC)."]}